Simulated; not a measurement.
{"material": "amorphous Zn₇₁In₂₉ oxide", "family": "amorphous oxide semiconductors", "design": {"base": "Zn", "second": "In", "second_percent": 29, "third": null, "third_percent": 0, "fourth": null, "fourth_percent": 0}, "nominal_atomic_percent": {"In": 13.52, "O": 53.38, "Zn": 33.1}, "method": "One cell of this glass, which learned potentials quenched from the melt and DFT then relaxed. One cell's values scatter about the glass's. Springs kept the hot anions from pairing. So fast a quench leaves more disorder than a real glass has, and the composition may really crystallise or unmix. VASP then calculated the cells in r²SCAN+rVV10 at one k-point, without spin. A learned potential proposes how the ions follow a strain or a field, and directions in which it slides are pinned. That can leave one cell's modulus a fifth too high. The moduli are Voigt's averages, an upper bound. Neighbours are counted within 1.32 times the cation's usual distance to its three nearest anions, and their means are over the cations. The mean bond length averages each kind of bond's median. The formation energy is from the elements' crystals and molecules, with no correction. The electrons' responses are plain r²SCAN's. The spectrum is of independent electrons on a finer mesh, with the empty bands raised by HSE06's shift. Tauc's line is fitted where α is 30,000 to 200,000 per cm, and no gap is given where it ends well below the cells' lowest transitions. The index is at 633 nm, from ε∞ in a finite field, with that spectrum's dispersion.", "check_against_measurements": {"summary": "Against measurements on dense films and bulk glasses of oxides and oxynitrides, this method's mean error, and its root-mean-square error in a change, were: density 1% low and 5% (45 cases); Young's modulus 18% low and 21% (29 cases); index 1% high and 3% (34 cases); dielectric constant κ 3% low and 37% (76 cases); Tauc gap 13% low and 23% (31 cases, and 1 with no value). Over amorphous materials of all sorts, they were 1% high and 2% for 50 bond lengths, and 1% high and 13% for 53 coordination numbers. No formation energy or thermal conductivity was compared.", "properties": {"density": {"bar": "met", "least_change_taken_as_resolved": "12%"}, "Young's modulus": {"bar": "missed, with an error in a change of 21% (23% among films), against a bar of 11% and 64% for predicting no change", "least_change_taken_as_resolved": "26%"}, "refractive index": {"bar": "missed, with an error in a change of 4.1% among films, against a bar of 3.5% and 19% for predicting no change", "least_change_taken_as_resolved": "7%"}, "dielectric constant κ": {"bar": "missed, with an error in a change of 37% (45% among films), against a bar of 15% and 90% for predicting no change", "least_change_taken_as_resolved": "57%"}, "mean bond length": {"bar": "missed, with an error in a change of 2.7% among films, against a bar of 2% and 22% for predicting no change", "least_change_taken_as_resolved": "4%"}, "mean coordination number": {"bar": "missed, with an error in a change of 13% (15% among films), against a bar of 10% and 69% for predicting no change", "least_change_taken_as_resolved": "17%"}}}, "atoms_in_the_cell": {"In": 14, "O": 55, "Zn": 34}, "density_g_per_cm3": 6.155, "youngs_modulus_gpa": 104.275, "mean_coordination": 4.604, "mean_bond_length_angstrom": 2.048, "formation_energy_ev_per_atom": -1.61, "bulk_modulus_gpa": 98.983, "shear_modulus_gpa": 39.366, "failures": [], "structure_from_the_learned_potential": {"cubic_cell_side_angstrom": 10.841, "positions_angstrom": {"In": [[8.245, 8.845, 9.633], [10.253, 9.864, 4.166], [4.711, 5.235, 6.074], [4.236, 0.434, 2.633], [3.538, 5.083, 9.263], [1.102, 7.725, 9.802], [1.452, 1.542, 1.536], [4.484, 7.889, 3.869], [9.259, 3.475, 1.465], [9.621, 7.586, 1.858], [0.173, 1.478, 6.692], [10.804, 8.996, 7.306], [0.346, 3.564, 9.782], [7.375, 5.171, 4.038]], "O": [[0.393, 2.479, 4.864], [3.754, 3.752, 4.931], [2.439, 1.432, 6.491], [7.032, 2.28, 9.384], [5.584, 0.966, 4.264], [5.043, 1.914, 1.09], [10.422, 5.037, 0.434], [6.872, 3.222, 3.755], [10.467, 2.04, 0.494], [9.39, 4.04, 3.449], [2.382, 6.242, 10.611], [3.949, 3.108, 9.436], [4.129, 0.461, 9.051], [9.932, 7.723, 8.908], [1.468, 7.527, 7.63], [4.36, 5.033, 1.507], [5.766, 5.576, 9.871], [1.892, 3.396, 0.526], [2.851, 2.007, 2.975], [2.767, 10.704, 1.026], [1.615, 4.58, 8.421], [5.971, 3.634, 6.671], [5.38, 5.884, 4.198], [8.195, 7.236, 0.232], [4.227, 6.365, 7.739], [8.294, 6.839, 3.275], [6.277, 8.626, 4.851], [7.412, 4.29, 0.897], [7.913, 5.953, 5.951], [8.056, 1.527, 1.637], [1.331, 9.738, 9.233], [8.79, 9.442, 2.555], [9.136, 8.725, 5.916], [5.712, 7.54, 1.833], [0.844, 1.834, 8.713], [0.494, 8.077, 0.896], [10.574, 5.443, 5.805], [1.675, 5.13, 3.128], [9.065, 4.502, 8.895], [3.101, 6.87, 5.237], [0.413, 10.747, 2.485], [6.615, 0.363, 6.941], [2.883, 7.793, 2.458], [4.294, 8.361, 10.282], [8.741, 0.536, 4.566], [6.616, 10.184, 10.06], [0.775, 10.217, 5.753], [4.168, 9.53, 6.886], [6.831, 8.314, 8.101], [9.775, 10.832, 7.704], [8.957, 2.678, 6.575], [9.301, 10.474, 10.479], [3.605, 9.874, 4.155], [6.005, 10.153, 2.237], [0.016, 7.82, 3.751]], "Zn": [[10.797, 0.289, 9.5], [7.293, 7.789, 6.3], [2.375, 2.383, 4.792], [1.419, 5.227, 1.225], [8.324, 10.62, 6.378], [3.232, 7.895, 6.894], [5.254, 1.691, 9.967], [5.415, 10.308, 5.483], [9.544, 6.934, 4.973], [1.717, 6.966, 3.871], [7.157, 4.194, 9.67], [5.655, 9.205, 0.615], [2.903, 1.85, 8.315], [7.752, 0.903, 10.553], [6.448, 2.871, 1.913], [8.976, 4.613, 6.929], [3.735, 4.727, 3.275], [1.009, 5.732, 7.11], [0.323, 4.343, 4.269], [3.8, 3.352, 0.718], [9.566, 0.114, 1.496], [7.089, 8.519, 3.028], [5.474, 7.304, 9.017], [6.418, 5.994, 0.916], [3.119, 10.015, 10.033], [9.28, 6.074, 9.948], [5.564, 10.151, 8.262], [7.258, 0.499, 3.228], [9.024, 2.479, 4.608], [2.735, 10.463, 5.797], [7.16, 2.237, 7.393], [5.491, 2.653, 5.078], [1.71, 9.265, 1.91], [3.835, 6.986, 0.959]]}}, "structure_relaxed_by_dft": {"cubic_cell_side_angstrom": 10.831, "positions_angstrom": {"In": [[8.241, 8.849, 9.628], [10.234, 9.847, 4.162], [4.712, 5.236, 6.071], [4.239, 0.441, 2.625], [3.547, 5.085, 9.261], [1.111, 7.72, 9.788], [1.443, 1.548, 1.548], [4.484, 7.882, 3.854], [9.247, 3.473, 1.46], [9.626, 7.55, 1.841], [0.16, 1.478, 6.677], [10.799, 8.993, 7.304], [0.343, 3.574, 9.766], [7.366, 5.168, 4.028]], "O": [[0.386, 2.464, 4.844], [3.752, 3.75, 4.947], [2.432, 1.43, 6.479], [7.039, 2.276, 9.384], [5.575, 0.965, 4.258], [5.046, 1.902, 1.085], [10.407, 5.051, 0.455], [6.858, 3.218, 3.774], [10.456, 2.034, 0.493], [9.371, 4.046, 3.441], [2.371, 6.231, 10.598], [3.943, 3.109, 9.433], [4.118, 0.467, 9.035], [9.92, 7.717, 8.903], [1.467, 7.523, 7.622], [4.367, 5.015, 1.499], [5.762, 5.577, 9.863], [1.877, 3.387, 0.523], [2.865, 2.022, 2.963], [2.767, 10.707, 1.03], [1.625, 4.582, 8.413], [5.967, 3.637, 6.687], [5.374, 5.88, 4.189], [8.179, 7.24, 0.229], [4.231, 6.366, 7.734], [8.298, 6.82, 3.26], [6.277, 8.614, 4.842], [7.399, 4.292, 0.909], [7.903, 5.938, 5.944], [8.055, 1.539, 1.651], [1.319, 9.734, 9.214], [8.802, 9.417, 2.541], [9.138, 8.709, 5.904], [5.7, 7.535, 1.841], [0.833, 1.846, 8.692], [0.49, 8.091, 0.88], [10.572, 5.431, 5.797], [1.685, 5.11, 3.132], [9.073, 4.482, 8.902], [3.105, 6.857, 5.241], [0.423, 10.746, 2.501], [6.597, 0.368, 6.937], [2.877, 7.77, 2.456], [4.274, 8.352, 10.268], [8.728, 0.529, 4.566], [6.603, 10.175, 10.056], [0.768, 10.208, 5.745], [4.167, 9.527, 6.877], [6.839, 8.317, 8.093], [9.759, 10.818, 7.694], [8.955, 2.673, 6.567], [9.284, 10.472, 10.471], [3.608, 9.86, 4.136], [6.004, 10.145, 2.234], [0.023, 7.811, 3.738]], "Zn": [[10.78, 0.307, 9.497], [7.293, 7.777, 6.296], [2.372, 2.391, 4.785], [1.427, 5.223, 1.229], [8.302, 10.598, 6.379], [3.233, 7.896, 6.895], [5.249, 1.695, 9.946], [5.414, 10.299, 5.479], [9.541, 6.917, 4.963], [1.712, 6.947, 3.88], [7.146, 4.192, 9.668], [5.644, 9.191, 0.616], [2.895, 1.858, 8.3], [7.729, 0.903, 10.576], [6.427, 2.878, 1.93], [8.982, 4.614, 6.928], [3.734, 4.71, 3.273], [1.057, 5.726, 7.067], [0.319, 4.324, 4.257], [3.787, 3.333, 0.717], [9.568, 0.111, 1.495], [7.104, 8.511, 3.019], [5.478, 7.311, 9.006], [6.405, 5.989, 0.918], [3.106, 10.019, 10.019], [9.269, 6.075, 9.934], [5.553, 10.14, 8.262], [7.252, 0.498, 3.228], [8.978, 2.479, 4.592], [2.726, 10.452, 5.779], [7.167, 2.235, 7.393], [5.473, 2.634, 5.102], [1.71, 9.256, 1.921], [3.828, 6.971, 0.954]]}}, "run_times": ["melt and quench on the learned potential PET-MAD-S 1.6, 6 runs (103 atoms): 2,245 to 2,975 s each on 16 vCPUs (AMD EPYC, Intel Xeon).", "r²SCAN+rVV10 relaxation in VASP, 6 runs (103 atoms): 761 to 2,660 s each on 16 vCPUs (AMD EPYC, Intel Xeon).", "r²SCAN response to a field in VASP, 4 runs (103 atoms): 1,825 to 3,846 s each on 16 vCPUs (AMD EPYC, Intel Xeon).", "r²SCAN+rVV10 force constants in VASP, 4 runs (103 atoms): 1,741 to 3,863 s each on 16 vCPUs (AMD EPYC, Intel Xeon).", "r²SCAN+rVV10 elastic constants in VASP, 6 runs (103 atoms): 1,940 to 18,004 s each on 16 vCPUs (AMD EPYC).", "HSE06 levels in VASP, 4 runs (103 atoms): 259 to 407 s each on 16 vCPUs (AMD EPYC, Intel Xeon).", "r²SCAN optical spectrum in VASP, 4 runs (103 atoms): 1,417 to 1,812 s each on 16 vCPUs (AMD EPYC, Intel Xeon).", "r²SCAN response to a field in VASP (again, by damped steps, as the Born charges had missed their sum rule), 2 runs (103 atoms): 3,273 to 3,525 s each on 16 vCPUs (AMD EPYC, Intel Xeon)."]}